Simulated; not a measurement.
{"series": "Crystals in Pm-3n with 2 Si and 6 X in the primitive cell: Hall coefficients", "what_changes": "the element X, and at times its site or the structure's type", "about": "These values are gathered from the members' own records, and the series may have further members that aren't given here. A pair of members is compared in the methods that have both. The methods disagree on it if two put it in opposite orders, each by more than any stated margin, and it's otherwise too close to tell if one is within that margin. Signs are counted likewise. A percentage is null where the mean size is within the margin. Agreement between methods doesn't show that they're right.", "quantities": [{"quantity": "the mean weak-field Hall coefficient at 295 K, for equal mean free paths, in 1e-10 m³/C", "methods_and_checks": ["Plane-wave PAW DFT, on perfect crystals at zero pressure, some of which may really be disordered, or stable only at another pressure or temperature. The main method is r²SCAN. Every method takes the main one's 0 K lattice. The transport is semiclassical, and the scattering isn't calculated: all states are assumed to have equal paths. The mean is a third of the Hall tensor's trace, and is negative for electrons. Our Hall coefficients missed their lab check, which was fixed beforehand for equal paths. In 15 nonmagnetic compounds at room temperature, two of them silicides and none an aluminide, the main method's differed from the measured ones by a median 59%, with one sign wrong, and 5 of 14 elements' signs were wrong too. For equal times the compounds' differed by 57%, with no sign wrong. With the phonons' own scattering they differed by 39%, with no sign wrong, in the 14 that gave a value. Most of the measurements are of films or were read off figures, and three doubtful ones were left out. Other studies of three of our worst misses, which we looked for only afterwards, differ from those used by up to tenfold and lie nearer to ours, so these figures may overstate our errors up to twofold."], "members": [{"member": "V3Si (Pm-3n)"}, {"member": "Cr3Si (Pm-3n)"}, {"member": "Nb3Si (Pm-3n)", "note": "In HSE06 the program warned of a possible lower state, with a gap or unpaired spins, though true metals can get that warning too. None was searched for. Its lattice has imaginary harmonic phonons at 295 K in r²SCAN, of up to 4.9i meV. Whether the real crystal keeps this structure wasn't calculated. In r²SCAN the program warned that its phonons hadn't converged with their meshes.", "r²SCAN": 1.59, "PBEsol": 1.7, "LAK": 1.61, "HSE06": 1.65, "r²SCAN with spin–orbit coupling": 1.8}, {"member": "Mo3Si (Pm-3n)", "note": "In HSE06 the program warned of a possible lower state, with a gap or unpaired spins, though true metals can get that warning too. None was searched for. The mean Hall coefficient's sign depends on the scattering: r²SCAN's for equal paths is the opposite of that for equal times and the phonons' own scattering in r²SCAN, and so may be wrong. In r²SCAN its bands' parts of the mean Hall coefficient for equal paths nearly cancel, so unequal scattering could change even its sign.", "r²SCAN": -0.604, "PBEsol": -0.479, "LAK": -0.648, "HSE06": -0.548, "r²SCAN with spin–orbit coupling": -0.495}]}, {"quantity": "the mean weak-field Hall coefficient at 295 K, for equal relaxation times, in 1e-10 m³/C", "methods_and_checks": ["Plane-wave PAW DFT, on perfect crystals at zero pressure, some of which may really be disordered, or stable only at another pressure or temperature. The main method is r²SCAN. Every method takes the main one's 0 K lattice. The transport is semiclassical, and the scattering isn't calculated: all states are assumed to have equal times. The mean is a third of the Hall tensor's trace, and is negative for electrons. Our Hall coefficients missed their lab check, which was fixed beforehand for equal paths. In 15 nonmagnetic compounds at room temperature, two of them silicides and none an aluminide, the main method's differed from the measured ones by a median 59%, with one sign wrong, and 5 of 14 elements' signs were wrong too. For equal times the compounds' differed by 57%, with no sign wrong. With the phonons' own scattering they differed by 39%, with no sign wrong, in the 14 that gave a value. Most of the measurements are of films or were read off figures, and three doubtful ones were left out. Other studies of three of our worst misses, which we looked for only afterwards, differ from those used by up to tenfold and lie nearer to ours, so these figures may overstate our errors up to twofold."], "members": [{"member": "V3Si (Pm-3n)"}, {"member": "Cr3Si (Pm-3n)"}, {"member": "Nb3Si (Pm-3n)", "note": "In HSE06 the program warned of a possible lower state, with a gap or unpaired spins, though true metals can get that warning too. None was searched for. Its lattice has imaginary harmonic phonons at 295 K in r²SCAN, of up to 4.9i meV. Whether the real crystal keeps this structure wasn't calculated. In r²SCAN the program warned that its phonons hadn't converged with their meshes.", "r²SCAN": 1.02, "PBEsol": 1.16, "LAK": 0.867, "HSE06": 0.906, "r²SCAN with spin–orbit coupling": 1.61}, {"member": "Mo3Si (Pm-3n)", "note": "In HSE06 the program warned of a possible lower state, with a gap or unpaired spins, though true metals can get that warning too. None was searched for. The mean Hall coefficient's sign depends on the scattering: r²SCAN's for equal paths is the opposite of that for equal times and the phonons' own scattering in r²SCAN, and so may be wrong. In r²SCAN its bands' parts of the mean Hall coefficient for equal paths nearly cancel, so unequal scattering could change even its sign.", "r²SCAN": 0.163, "PBEsol": 0.171, "LAK": 0.146, "HSE06": 0.441, "r²SCAN with spin–orbit coupling": 0.297}]}, {"quantity": "the mean weak-field Hall coefficient at 295 K, for the phonons' own scattering, in 1e-10 m³/C", "methods_and_checks": ["Plane-wave PAW DFT, on perfect crystals at zero pressure, some of which may really be disordered, or stable only at another pressure or temperature. The main method is r²SCAN. The linearised Boltzmann equation was solved at 295 K, at each functional's own 0 K lattice and without spin–orbit coupling, with harmonic phonons and their couplings from density-functional perturbation theory. It leaves out thermal expansion, anharmonicity, defects and all other scattering. The mean is a third of the Hall tensor's trace, and is negative for electrons. Our Hall coefficients missed their lab check, which was fixed beforehand for equal paths. In 15 nonmagnetic compounds at room temperature, two of them silicides and none an aluminide, the main method's differed from the measured ones by a median 59%, with one sign wrong, and 5 of 14 elements' signs were wrong too. For equal times the compounds' differed by 57%, with no sign wrong. With the phonons' own scattering they differed by 39%, with no sign wrong, in the 14 that gave a value. Most of the measurements are of films or were read off figures, and three doubtful ones were left out. Other studies of three of our worst misses, which we looked for only afterwards, differ from those used by up to tenfold and lie nearer to ours, so these figures may overstate our errors up to twofold."], "members": [{"member": "V3Si (Pm-3n)"}, {"member": "Cr3Si (Pm-3n)"}, {"member": "Nb3Si (Pm-3n)", "note": "In HSE06 the program warned of a possible lower state, with a gap or unpaired spins, though true metals can get that warning too. None was searched for. Its lattice has imaginary harmonic phonons at 295 K in r²SCAN, of up to 4.9i meV. Whether the real crystal keeps this structure wasn't calculated. In r²SCAN the program warned that its phonons hadn't converged with their meshes. There's no value in r²SCAN."}, {"member": "Mo3Si (Pm-3n)", "note": "In HSE06 the program warned of a possible lower state, with a gap or unpaired spins, though true metals can get that warning too. None was searched for.", "r²SCAN": 0.583}]}, {"quantity": "the transverse magnetoresistance at 295 K, in 10 T and for a path of 10 nm, in %", "methods_and_checks": ["Plane-wave PAW DFT, on perfect crystals at zero pressure, some of which may really be disordered, or stable only at another pressure or temperature. The main method is r²SCAN. Every method takes the main one's 0 K lattice. The transport is semiclassical, and the scattering isn't calculated: all states are assumed to have equal paths. It's a mean over three axes at right angles, and has no lab check."], "members": [{"member": "V3Si (Pm-3n)"}, {"member": "Cr3Si (Pm-3n)"}, {"member": "Nb3Si (Pm-3n)", "note": "In HSE06 the program warned of a possible lower state, with a gap or unpaired spins, though true metals can get that warning too. None was searched for. Its lattice has imaginary harmonic phonons at 295 K in r²SCAN, of up to 4.9i meV. Whether the real crystal keeps this structure wasn't calculated. In r²SCAN the program warned that its phonons hadn't converged with their meshes.", "r²SCAN": 2.6, "PBEsol": 2.4, "LAK": 2.9, "HSE06": 2.7, "r²SCAN with spin–orbit coupling": 2.1}, {"member": "Mo3Si (Pm-3n)", "note": "In HSE06 the program warned of a possible lower state, with a gap or unpaired spins, though true metals can get that warning too. None was searched for.", "r²SCAN": 1.8, "PBEsol": 1.6, "LAK": 1.9, "HSE06": 2.0, "r²SCAN with spin–orbit coupling": 1.6}]}]}